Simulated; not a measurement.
{"formula": "ZrSe2", "space_group": "P2_1/m", "property": "refractive index and optical absorption", "method": {"name": "r²SCAN by independent particles, moved to HSE06's gap, without excitons, local fields, phonons or spin–orbit coupling", "program": "dft", "known_error": "In our tests on 54 crystals with direct gaps over 1.2 eV, it missed the refractive index measured below the gap by 3% on average, while Abbe numbers were about a quarter too high, and absorption near the edge was often only half the measured."}, "notes": ["The onsets share the error of HSE06's gap. In our tests on 150 semiconductors to which it gave 1 to 4 eV, HSE06 missed the measured gap by 0.3 eV on average, and was up to about 1 eV too narrow in ionic ones.", "Coordinates of k are in the reciprocal axes of the conventional cell."], "structure": {"cell": {"a": 5.414, "b": 3.97, "c": 6.935, "beta": 107.93}, "sites": [["Zr", "2e", 0.1346, 0.25, 0.2737], ["Se", "2e", 0.7232, 0.25, 0.4308], ["Se", "2e", 0.7281, 0.25, 0.9352]], "relaxed_in": "r²SCAN", "starting_structure": "a calculated one from the Alexandria database"}, "values": {"refractive_index_at_long_wavelengths": 3.29, "electronic_permittivity": 10.8, "refractive_index_at_589_nm": 4.29, "refractive_index_at_589_nm_by_polarisation": {"at 12° from c": 3.82, "along b": 4.31, "at 30° from a": 4.75}, "birefringence_at_long_wavelengths": 0.342, "birefringence_at_589_nm": 0.929, "abbe_number": null, "onset_of_direct_absorption_at_1_per_μm_eV": 1.64, "onset_above_band_gap_eV": 0.36, "onset_of_direct_absorption_at_10_per_μm_eV": 1.8, "direct_absorption_at_589_nm_per_μm": 20, "efficiency_of_an_ideal_solar_cell_0.5_μm_thick_by_direct_absorption_percent": 21.8}, "ground_state": {"method": "r²SCAN", "program": "dft", "energy_above_hull_meV_per_atom": 72, "magnetic_order": "none"}, "notes_on_the_results": {"notes": ["Every transition is moved up by 0.41 eV, which makes the least direct gap 1.62 eV, as in HSE06. The band gap in HSE06 is 1.29 eV, and without phonons nothing is absorbed between the two.", "The transition across r²SCAN's least direct gap, at a point near k = (0.4, 0, −0.03), is weak: its Kane energy 2|p|²/m is 0.39 eV, as a mean over polarisations. The first transition at that point whose mean Kane energy is 1 eV or more lies 0.40 eV higher.", "Some polarisation reaches 1 per μm at 1.62 eV, and at 1.97 eV all of them do, a spread of 0.35 eV. The first polarisation lies nearly perpendicular to the ab plane and the last perpendicular to the bc plane, 83° apart.", "Up to 9 eV, the mean ε₂, smoothed, has peaks of 9.3 at 2.3 eV and 13 at 4.7 eV.", "Light of 589 nm lies above the direct gap, so the index there is the real part of a complex one, which we haven't tested and which can change fast with the wavelength. The mean index doesn't rise from 656 nm to 486, where it is 3.96 and 3.41, so it has no Abbe number.", "Sunlight (AM1.5G) offers 36.2 mA/cm² above the band gap of 1.29 eV, of which a film 500 nm thick on a mirror, with no reflection at its front, absorbs 24.2 by direct transitions. With only the radiative loss of a perfect absorber with that gap, a film's efficiency would be 21.8%. With so indirect a gap a real film also absorbs with a phonon's help, as silicon does, and could be far more efficient.", "The remaining notes are on the crystal's structure and ground state.", "The crystal lies 72 meV per atom above another structure of this formula, one from the Materials Project in space group P-3m1.", "At its size, the gap in r²SCAN is typically 20 to 40% too narrow, by our tests, and can be under half the real one."]}, "run_times": {"this_property": ["HSE06 single point with band energies (6 atoms, 120 k-points, bands at 5 k-points): 24 s on 16 vCPUs (AMD EPYC).", "r²SCAN single point with independent-particle optics, 2 runs (6 atoms, 240 k-points): 22 s (1 k-point for the optics, 20 empty bands) and 7.9 min (37 empty bands) on 4 vCPUs (AMD EPYC).", "Together these used 39 vCPU-minutes."]}}